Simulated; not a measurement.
{"material": "amorphous Al₁O₁.₂₉N₀.₁₄ on monolayer WSe₂", "family": "amorphous insulators on monolayer channels", "design": {"channel": "WSe2", "host": "Al", "guest": null, "share": 0.5, "nitrogen": 0.1}, "what": "one periodic stack of amorphous Al₁O₁.₂₉N₀.₁₄ and monolayer WSe₂, with two interfaces", "formula": "Al61W12H8N9O82Se24", "method": "A stack is periodic, with one perfect trigonal prismatic sheet of 12 formula units between the two faces of a film of the insulator. The film was melted and quenched alone by the learned potential PET-MAD, with every mass set to 25 u, and four hydrogens on each face, which extra anions balance (two H₂O in an oxide). Restraints kept it within 21 Å, the anions apart, and each hydrogen on an anion near its face. That potential, with D3's dispersion, laid the sheet on the film and set the stack's height. Then r²SCAN+rVV10 relaxed its atoms for up to about eight steps at Γ, and r²SCAN at one other k-point lined up the sheet and the film's middle by the potentials at their atoms. The insulator's edges are medians over 6 cells of the glass alone, which PET-MAD quenched and r²SCAN relaxed. They are from PBE0 with 1/ε∞ of exact exchange, in one snapshot of PET-MAD's zero-point and 300 K vibrations. The sheet is cut from the 2H crystal, as r²SCAN+rVV10 relaxes that. Its edges are the free sheet's in HSE06, each moved as spin–orbit coupling moves r²SCAN's. The code is our DFT code, but for the crystal, the spin–orbit shifts and the glass's ε∞, which are VASP's.", "check_against_measurements": {"summary": "This method failed its check, against 20 barriers for holes by photoemission on MoS₂ and WS₂ of one or more layers. A change of insulator was 1.31 eV off (root mean square), where 0.5 was allowed and predicting no change gives 1.28. The values were 1.0 eV off, and the worst, one each of TiO₂ and ZnO, 2.5 eV. Three changes of channel on silica were 0.95 eV off, against 0.57. Six conduction edges by internal photoemission were from 0.4 eV too low to 1.4 eV too high. These figures are from before hydrogen was tethered to the anions in the melt. The channel's gap, which the barrier for electrons subtracts, is unchecked, as are the density, the permittivity and the bonds.", "properties": {}}, "caveats": ["The barriers rest on the dipoles of the film's faces, which the potential and the assumed amount of hydrogen set, and the standard errors leave that out. The potential feels no long-range field, and nothing keeps a film unpolarised. So a stack's barriers are for the film's middle, between faces whose own can differ by 2 eV. An insulator that is grown on a sheet may meet it quite differently, and its screening of the sheet's gap isn't included.", "A stack has a gap if r²SCAN gives it over 0.3 eV at its one k-point. The others are averaged in, and the mean is unsound if they are the majority.", "By our own rule, a cell is partly crystallised if its cations' strongest Bragg peak is over half a perfect crystal's. Glassy ones have 0.15 to 0.4 of it, and some lie between.", "The hybrid's gaps of these glasses can miss those of real films by about 2 eV either way. Silica's is 9.9 eV against a measured 8.9 (Afanas'ev and Stesmans, 2000).", "The quick quench leaves defects in some films, such as molecules of water, or silicon with under four anions."], "this_stack": {"electron_barrier_ev": 1.46, "hole_barrier_ev": 3.259, "r2scan_gap_at_one_k_point_ev": 1.889}, "mean_of_all_stacks": {"electron_barrier_ev": 1.203, "hole_barrier_ev": 3.514, "percent_with_a_gap": 100.0}, "partly_crystallised": false, "strongest_bragg_peak_of_the_cations": 0.201, "closest_pair_across_without_hydrogen": {"atoms": "Se–O", "angstrom": 3.03}, "hydrogens_on_no_anion": 0, "quench_ps": 14.7, "structure_from_learned_potential": {"lattice_angstrom": [[11.424, 0.0, 0.0], [-5.712, 9.894, 0.0], [0.0, 0.0, 27.558]], "sites_fractional": [["W", 0.1558, 0.6614, 0.0658], ["Se", 0.8238, 0.329, 0.0051], ["Se", 0.8213, 0.3279, 0.126], ["W", 0.3198, 0.9924, 0.0649], ["Se", 0.9896, 0.6619, 0.0053], ["Se", 0.989, 0.6615, 0.1262], ["W", 0.1551, 0.1614, 0.0662], ["Se", 0.823, 0.8289, 0.0053], ["Se", 0.8226, 0.8286, 0.1261], ["W", 0.3228, 0.4961, 0.0665], ["Se", 0.9894, 0.1618, 0.0059], ["Se", 0.9887, 0.1617, 0.1265], ["W", 0.489, 0.828, 0.0655], ["Se", 0.1563, 0.4944, 0.0057], ["Se", 0.1556, 0.4952, 0.1267], ["W", 0.4896, 0.33, 0.0656], ["Se", 0.1544, 0.9955, 0.0052], ["Se", 0.1558, 0.9947, 0.1261], ["W", 0.6559, 0.6622, 0.0657], ["Se", 0.322, 0.3292, 0.0067], ["Se", 0.3232, 0.3287, 0.1267], ["W", 0.8223, 0.9952, 0.0659], ["Se", 0.4888, 0.661, 0.0054], ["Se", 0.49, 0.6628, 0.1265], ["W", 0.657, 0.1615, 0.0649], ["Se", 0.3219, 0.8269, 0.0048], ["Se", 0.3225, 0.8283, 0.1258], ["W", 0.8228, 0.4952, 0.0656], ["Se", 0.4885, 0.162, 0.0051], ["Se", 0.4876, 0.1596, 0.1235], ["W", 0.9893, 0.8283, 0.0658], ["Se", 0.6563, 0.4959, 0.0053], ["Se", 0.6559, 0.4953, 0.1259], ["W", 0.989, 0.3284, 0.0661], ["Se", 0.6562, 0.9944, 0.0049], ["Se", 0.6553, 0.9954, 0.1258], ["O", 0.0422, 0.1991, 0.6302], ["O", 0.6502, 0.1291, 0.4941], ["O", 0.6387, 0.8713, 0.3937], ["Al", 0.5009, 0.2821, 0.2738], ["Al", 0.1457, 0.554, 0.7587], ["O", 0.8184, 0.3403, 0.6765], ["N", 0.5662, 0.956, 0.7334], ["Al", 0.6818, 0.5535, 0.332], ["O", 0.1742, 0.9159, 0.4383], ["Al", 0.2118, 0.2943, 0.7807], ["Al", 0.1119, 0.128, 0.8581], ["Al", 0.1202, 0.001, 0.4746], ["O", 0.9346, 0.8156, 0.5996], ["O", 0.4984, 0.3436, 0.6895], ["Al", 0.247, 0.0907, 0.321], ["O", 0.4477, 0.966, 0.8161], ["Al", 0.0929, 0.6274, 0.6544], ["N", 0.5593, 0.6174, 0.7262], ["O", 0.773, 0.767, 0.6778], ["O", 0.5307, 0.441, 0.2973], ["O", 0.4915, 0.5145, 0.5188], ["O", 0.5255, 0.7837, 0.6472], ["Al", 0.1629, 0.8048, 0.7451], ["O", 0.518, 0.5461, 0.6212], ["Al", 0.7253, 0.2776, 0.343], ["O", 0.1768, 0.0054, 0.5374], ["O", 0.6671, 0.6736, 0.4611], ["Al", 0.3165, 0.1799, 0.5422], ["O", 0.4476, 0.364, 0.8959], ["O", 0.6087, 0.6285, 0.3671], ["O", 0.6528, 0.0933, 0.3531], ["O", 0.6534, 0.8772, 0.5081], ["Al", 0.8962, 0.6135, 0.743], ["Al", 0.0604, 0.6179, 0.3848], ["O", 0.1894, 0.6763, 0.4291], ["O", 0.3617, 0.1884, 0.4786], ["O", 0.1084, 0.3802, 0.4398], ["O", 0.1419, 0.5602, 0.5112], ["O", 0.7541, 0.1341, 0.8013], ["O", 0.7309, 0.4742, 0.7313], ["Al", 0.7293, 0.7542, 0.7404], ["O", 0.5731, 0.197, 0.7431], ["Al", 0.2298, 0.56, 0.4577], ["Al", 0.9286, 0.228, 0.7904], ["Al", 0.0031, 0.3316, 0.3843], ["Al", 0.5847, 0.1159, 0.797], ["N", 0.1171, 0.1348, 0.4357], ["Al", 0.2997, 0.2366, 0.4273], ["N", 0.935, 0.1783, 0.5243], ["Al", 0.5181, 0.3919, 0.6276], ["Al", 0.9452, 0.8871, 0.7951], ["O", 0.8724, 0.3997, 0.4931], ["O", 0.1905, 0.2455, 0.5252], ["Al", 0.8375, 0.9884, 0.4993], ["O", 0.8085, 0.9163, 0.7665], ["Al", 0.0318, 0.1353, 0.6865], ["O", 0.6445, 0.3824, 0.4727], ["O", 0.2708, 0.2106, 0.822], ["O", 0.2841, 0.4827, 0.2634], ["Al", 0.2481, 0.5447, 0.3169], ["O", 0.84, 0.7167, 0.7735], ["O", 0.8813, 0.861, 0.384], ["O", 0.0966, 0.5056, 0.6946], ["O", 0.1864, 0.1984, 0.727], ["O", 0.3927, 0.6599, 0.35], ["O", 0.9975, 0.5087, 0.604], ["O", 0.5555, 0.237, 0.8379], ["Al", 0.7565, 0.0526, 0.3883], ["Al", 0.4444, 0.838, 0.7799], ["O", 0.3981, 0.8935, 0.3898], ["O", 0.4782, 0.1686, 0.5484], ["Al", 0.9506, 0.3418, 0.7078], ["Al", 0.5704, 0.4641, 0.7359], ["O", 0.8264, 0.3556, 0.2943], ["O", 0.9333, 0.5716, 0.4287], ["O", 0.4222, 0.6705, 0.5536], ["Al", 0.713, 0.7657, 0.4052], ["O", 0.5157, 0.9551, 0.577], ["Al", 0.3462, 0.3912, 0.2923], ["O", 0.3999, 0.8896, 0.4856], ["Al", 0.531, 0.6867, 0.4989], ["Al", 0.0866, 0.2531, 0.5726], ["Al", 0.4823, 0.042, 0.7069], ["Al", 0.2839, 0.8575, 0.4411], ["Al", 0.9442, 0.8158, 0.6599], ["O", 0.7495, 0.2428, 0.5797], ["O", 0.1604, 0.1859, 0.9158], ["O", 0.6795, 0.4077, 0.6253], ["O", 0.3795, 0.3144, 0.5873], ["O", 0.9893, 0.9642, 0.8496], ["Al", 0.8223, 0.3913, 0.6152], ["Al", 0.9933, 0.0458, 0.3868], ["O", 0.3334, 0.1818, 0.3719], ["Al", 0.8133, 0.2409, 0.5209], ["Al", 0.4294, 0.7834, 0.6009], ["O", 0.2858, 0.4109, 0.3496], ["Al", 0.4383, 0.5748, 0.7768], ["O", 0.2787, 0.7353, 0.75], ["Al", 0.0134, 0.8481, 0.5465], ["O", 0.4774, 0.4322, 0.7914], ["Al", 0.198, 0.8181, 0.3012], ["O", 0.4761, 0.7186, 0.8064], ["O", 0.3208, 0.2234, 0.2761], ["O", 0.5447, 0.1427, 0.6533], ["N", 0.4113, 0.6395, 0.4437], ["O", 0.2304, 0.6881, 0.2831], ["Al", 0.5701, 0.4885, 0.4685], ["O", 0.2578, 0.4682, 0.771], ["Al", 0.0748, 0.2334, 0.4776], ["Al", 0.427, 0.5347, 0.3873], ["N", 0.042, 0.6408, 0.7803], ["O", 0.946, 0.9187, 0.5011], ["O", 0.8375, 0.3119, 0.3964], ["Al", 0.4438, 0.3091, 0.8375], ["Al", 0.392, 0.4883, 0.572], ["Al", 0.1871, 0.041, 0.7223], ["Al", 0.9674, 0.8193, 0.3336], ["O", 0.8305, 0.677, 0.3095], ["Al", 0.1617, 0.5567, 0.5737], ["O", 0.5954, 0.2829, 0.2267], ["Al", 0.5512, 0.9559, 0.5137], ["O", 0.9362, 0.1599, 0.3625], ["O", 0.0133, 0.7097, 0.5224], ["N", 0.0201, 0.715, 0.69], ["Al", 0.4582, 0.7787, 0.3961], ["O", 0.2997, 0.9763, 0.7136], ["O", 0.0815, 0.7521, 0.3498], ["Al", 0.5672, 0.128, 0.5914], ["O", 0.544, 0.2203, 0.3258], ["O", 0.8471, 0.042, 0.4386], ["Al", 0.7876, 0.4102, 0.4351], ["O", 0.1028, 0.9204, 0.7685], ["Al", 0.6474, 0.3112, 0.6912], ["Al", 0.7428, 0.0251, 0.7465], ["Al", 0.5137, 0.3025, 0.383], ["O", 0.9875, 0.3919, 0.7714], ["O", 0.0906, 0.4935, 0.3542], ["Al", 0.5896, 0.6837, 0.6618], ["O", 0.0838, 0.8476, 0.267], ["Al", 0.5262, 0.195, 0.4825], ["N", 0.4523, 0.4039, 0.4185], ["O", 0.0753, 0.0069, 0.3354], ["O", 0.3235, 0.9854, 0.3154], ["O", 0.0443, 0.9852, 0.6826], ["O", 0.5258, 0.1698, 0.4155], ["Al", 0.9993, 0.5783, 0.4908], ["N", 0.9139, 0.1666, 0.7233], ["O", 0.0622, 0.2244, 0.8186], ["O", 0.2105, 0.4346, 0.5813], ["Al", 0.4765, 0.0545, 0.3612], ["O", 0.6953, 0.4253, 0.3734], ["O", 0.2441, 0.6978, 0.6144], ["H", 0.5609, 0.2448, 0.1952], ["H", 0.7871, 0.3349, 0.2623], ["H", 0.0168, 0.7775, 0.2466], ["H", 0.2655, 0.6857, 0.2515], ["H", 0.2534, 0.2575, 0.9182], ["H", 0.5548, 0.2105, 0.8713], ["H", 0.0311, 0.6379, 0.817], ["H", 0.5258, 0.4253, 0.9141]]}, "structure_after_r2scan": {"lattice_angstrom": [[11.424, 0.0, 0.0], [-5.712, 9.894, 0.0], [0.0, 0.0, 27.558]], "sites_fractional": [["W", 0.125, 0.6558, 0.0708], ["Se", 0.7925, 0.3236, 0.0098], ["Se", 0.7926, 0.323, 0.1308], ["W", 0.2889, 0.9874, 0.0699], ["Se", 0.9587, 0.6568, 0.0102], ["Se", 0.9583, 0.6565, 0.1313], ["W", 0.1255, 0.1564, 0.0707], ["Se", 0.7916, 0.8233, 0.0101], ["Se", 0.7919, 0.8237, 0.1314], ["W", 0.292, 0.4905, 0.0714], ["Se", 0.9592, 0.1563, 0.0099], ["Se", 0.9588, 0.1566, 0.1313], ["W", 0.4587, 0.8235, 0.0706], ["Se", 0.126, 0.4898, 0.0102], ["Se", 0.1245, 0.4894, 0.1317], ["W", 0.4586, 0.3244, 0.0706], ["Se", 0.1237, 0.9899, 0.0094], ["Se", 0.1249, 0.9895, 0.1313], ["W", 0.6252, 0.6569, 0.0709], ["Se", 0.2921, 0.3248, 0.0109], ["Se", 0.2921, 0.3233, 0.1318], ["W", 0.7919, 0.9902, 0.0706], ["Se", 0.4583, 0.6563, 0.0103], ["Se", 0.4589, 0.6575, 0.1318], ["W", 0.6256, 0.1563, 0.07], ["Se", 0.2912, 0.8218, 0.0098], ["Se", 0.2913, 0.8228, 0.1312], ["W", 0.7917, 0.4898, 0.0706], ["Se", 0.4573, 0.1564, 0.0097], ["Se", 0.4555, 0.1539, 0.1291], ["W", 0.9586, 0.8237, 0.0707], ["Se", 0.6254, 0.4907, 0.0102], ["Se", 0.6254, 0.4902, 0.1314], ["W", 0.959, 0.3231, 0.0705], ["Se", 0.6253, 0.9895, 0.0097], ["Se", 0.6253, 0.9907, 0.1312], ["O", 0.0504, 0.2016, 0.6296], ["O", 0.6564, 0.1298, 0.4933], ["O", 0.6464, 0.8716, 0.3927], ["Al", 0.5101, 0.2824, 0.2725], ["Al", 0.1515, 0.5553, 0.758], ["O", 0.8239, 0.3401, 0.6756], ["N", 0.5718, 0.9561, 0.7315], ["Al", 0.6899, 0.5547, 0.3309], ["O", 0.1825, 0.9179, 0.4371], ["Al", 0.2147, 0.2947, 0.7807], ["Al", 0.115, 0.1294, 0.8584], ["Al", 0.1295, 0.0036, 0.4734], ["O", 0.9431, 0.8189, 0.5985], ["O", 0.5046, 0.3451, 0.6886], ["Al", 0.2562, 0.092, 0.3193], ["O", 0.4527, 0.968, 0.8144], ["Al", 0.0988, 0.6285, 0.6533], ["N", 0.5642, 0.6184, 0.7254], ["O", 0.7783, 0.7659, 0.6766], ["O", 0.5397, 0.4413, 0.2962], ["O", 0.4986, 0.5155, 0.5176], ["O", 0.5315, 0.783, 0.6453], ["Al", 0.169, 0.8062, 0.7448], ["O", 0.5235, 0.5458, 0.6201], ["Al", 0.7338, 0.2775, 0.3418], ["O", 0.1843, 0.0053, 0.5365], ["O", 0.675, 0.6747, 0.4597], ["Al", 0.3231, 0.1803, 0.5409], ["O", 0.4523, 0.3629, 0.8966], ["O", 0.6166, 0.6298, 0.3657], ["O", 0.6612, 0.0939, 0.3523], ["O", 0.6604, 0.8781, 0.5073], ["Al", 0.9021, 0.6147, 0.7421], ["Al", 0.0678, 0.6183, 0.3831], ["O", 0.1973, 0.6769, 0.4271], ["O", 0.3682, 0.1891, 0.4773], ["O", 0.115, 0.381, 0.4383], ["O", 0.1485, 0.562, 0.5097], ["O", 0.7578, 0.1352, 0.8002], ["O", 0.7361, 0.4752, 0.7303], ["Al", 0.7351, 0.7553, 0.7394], ["O", 0.5789, 0.1978, 0.7422], ["Al", 0.2375, 0.5614, 0.4564], ["Al", 0.9323, 0.2291, 0.7898], ["Al", 0.011, 0.3323, 0.3823], ["Al", 0.5899, 0.1195, 0.7969], ["N", 0.125, 0.1361, 0.434], ["Al", 0.3079, 0.2385, 0.4257], ["N", 0.9414, 0.1783, 0.5238], ["Al", 0.5235, 0.3919, 0.6266], ["Al", 0.9505, 0.8885, 0.7945], ["O", 0.8792, 0.4, 0.4919], ["O", 0.1955, 0.2438, 0.5238], ["Al", 0.8442, 0.9898, 0.4984], ["O", 0.8138, 0.9175, 0.7655], ["Al", 0.0368, 0.1361, 0.686], ["O", 0.6525, 0.3839, 0.4713], ["O", 0.2751, 0.2137, 0.8225], ["O", 0.2936, 0.4842, 0.2618], ["Al", 0.2569, 0.5466, 0.3149], ["O", 0.8461, 0.7182, 0.7726], ["O", 0.8895, 0.8631, 0.3822], ["O", 0.1029, 0.507, 0.6935], ["O", 0.1906, 0.1985, 0.727], ["O", 0.4004, 0.6609, 0.3487], ["O", 0.0033, 0.5087, 0.6028], ["O", 0.5617, 0.2409, 0.8371], ["Al", 0.7646, 0.0524, 0.3871], ["Al", 0.4503, 0.8399, 0.7784], ["O", 0.4053, 0.8942, 0.3882], ["O", 0.4851, 0.1695, 0.5471], ["Al", 0.9573, 0.343, 0.7068], ["Al", 0.5755, 0.465, 0.7353], ["O", 0.8393, 0.3541, 0.2939], ["O", 0.9411, 0.5722, 0.4273], ["O", 0.429, 0.6712, 0.5523], ["Al", 0.7215, 0.7666, 0.4038], ["O", 0.5213, 0.9558, 0.5756], ["Al", 0.3548, 0.3919, 0.2904], ["O", 0.4068, 0.8873, 0.4837], ["Al", 0.5376, 0.6875, 0.4974], ["Al", 0.093, 0.2532, 0.5715], ["Al", 0.4881, 0.043, 0.7059], ["Al", 0.2906, 0.8577, 0.4394], ["Al", 0.9503, 0.8166, 0.6589], ["O", 0.755, 0.243, 0.5787], ["O", 0.1591, 0.1884, 0.9163], ["O", 0.6857, 0.409, 0.6243], ["O", 0.3852, 0.3145, 0.5861], ["O", 0.9951, 0.9649, 0.849], ["Al", 0.8278, 0.3916, 0.6143], ["Al", 0.0026, 0.0471, 0.3848], ["O", 0.3419, 0.1832, 0.3703], ["Al", 0.82, 0.2415, 0.52], ["Al", 0.4353, 0.7841, 0.5994], ["O", 0.2945, 0.4116, 0.3478], ["Al", 0.4439, 0.5767, 0.7764], ["O", 0.2843, 0.7366, 0.749], ["Al", 0.0202, 0.8495, 0.545], ["O", 0.4851, 0.4354, 0.7916], ["Al", 0.2074, 0.8195, 0.2994], ["O", 0.4812, 0.7207, 0.8057], ["O", 0.3304, 0.2244, 0.2745], ["O", 0.5499, 0.1438, 0.6522], ["N", 0.419, 0.6398, 0.4421], ["O", 0.2406, 0.6903, 0.2812], ["Al", 0.5784, 0.4902, 0.4675], ["O", 0.2632, 0.4693, 0.7708], ["Al", 0.0798, 0.2328, 0.476], ["Al", 0.4351, 0.5358, 0.3857], ["N", 0.0474, 0.6417, 0.7794], ["O", 0.9543, 0.9215, 0.4997], ["O", 0.8464, 0.3138, 0.395], ["Al", 0.448, 0.3115, 0.8378], ["Al", 0.3988, 0.4897, 0.5708], ["Al", 0.1921, 0.0417, 0.7216], ["Al", 0.9772, 0.8209, 0.3314], ["O", 0.8389, 0.678, 0.3088], ["Al", 0.1677, 0.5573, 0.5723], ["O", 0.6081, 0.2814, 0.2269], ["Al", 0.5575, 0.9563, 0.5123], ["O", 0.9434, 0.1599, 0.361], ["O", 0.0183, 0.7102, 0.5209], ["N", 0.0257, 0.7159, 0.6889], ["Al", 0.4657, 0.7795, 0.3948], ["O", 0.3053, 0.978, 0.7125], ["O", 0.0916, 0.7541, 0.3483], ["Al", 0.5733, 0.1286, 0.5904], ["O", 0.5534, 0.2217, 0.3249], ["O", 0.8544, 0.0461, 0.4381], ["Al", 0.795, 0.4107, 0.4337], ["O", 0.1084, 0.9215, 0.7678], ["Al", 0.6534, 0.3126, 0.6905], ["Al", 0.7474, 0.0257, 0.7455], ["Al", 0.5221, 0.304, 0.3814], ["O", 0.9934, 0.3928, 0.7702], ["O", 0.0991, 0.4947, 0.3525], ["Al", 0.5951, 0.6834, 0.6608], ["O", 0.092, 0.8503, 0.2664], ["Al", 0.5337, 0.197, 0.4813], ["N", 0.4612, 0.4053, 0.4171], ["O", 0.0846, 0.0085, 0.3338], ["O", 0.3328, 0.987, 0.3139], ["O", 0.0494, 0.9859, 0.6819], ["O", 0.5348, 0.1721, 0.4144], ["Al", 0.0049, 0.5786, 0.4897], ["N", 0.9184, 0.1674, 0.7226], ["O", 0.065, 0.2247, 0.8182], ["O", 0.2171, 0.4352, 0.5795], ["Al", 0.4851, 0.0558, 0.3602], ["O", 0.7042, 0.4269, 0.3719], ["O", 0.2501, 0.6984, 0.613], ["H", 0.5743, 0.2388, 0.196], ["H", 0.8029, 0.3353, 0.2615], ["H", 0.0331, 0.7921, 0.2412], ["H", 0.2724, 0.687, 0.249], ["H", 0.252, 0.2601, 0.919], ["H", 0.5692, 0.2233, 0.871], ["H", 0.035, 0.6385, 0.816], ["H", 0.5285, 0.4325, 0.9137]]}, "definitions": "The barrier for holes is the channel's valence edge less the insulator's, and that for electrons is the insulator's conduction edge less the channel's. By our own rule, the glass's valence edge passes over one filled level for every 20 anions, which in oxides usually puts it 0.2 to 0.7 eV under the highest, and with nitrogen can put it further. Its conduction edge passes over up to as many empty levels that are spread over fewer than ten atoms.", "run_times": ["r²SCAN and HSE06 on the channel in our DFT code, 2 runs (3 to 12 atoms): 24 to 45 s each on 16 vCPUs (AMD EPYC, Intel Xeon).", "melt, quench and vibrations of the glass with PET-MAD, 6 runs (124 atoms): 1,336 to 3,092 s each on 4 vCPUs (AMD EPYC, Intel Xeon).", "r²SCAN relaxation of the glass in our DFT code, 6 runs (124 atoms): 96 to 401 s each on 16 vCPUs (AMD EPYC, Intel Xeon).", "levels of the glass in our DFT code, once with HSE06 and twice with dielectric-dependent PBE0, 6 runs (124 atoms): 102 to 258 s each on 16 vCPUs (AMD EPYC, Intel Xeon).", "melt and quench of the film with PET-MAD, 16 runs (160 atoms): 1,714 to 3,637 s each on 4 vCPUs (AMD EPYC).", "relaxation of the sheet on the film with PET-MAD and D3, 16 runs (196 atoms): 325 to 859 s each on 4 vCPUs (AMD EPYC, Intel Xeon).", "r²SCAN+rVV10 relaxation of the stack in our DFT code, 16 runs (196 atoms): 58 to 157 s each on 16 vCPUs (AMD EPYC, Intel Xeon)."]}